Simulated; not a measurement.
{"formula": "Ho2HfS5", "space_group": "Pnma", "property": "phonon spectrum", "method": {"name": "harmonic phonons by finite displacements in r²SCAN", "program": "Our DFT code for the forces and phonopy 4.13 for the interpolation, with our own scripts for the force constants and sums", "known_error": "In our tests of r²SCAN on insulators without moments, the highest optical frequency at Γ, without any longitudinal shift, was typically 1.3% from the measured one (91 crystals) and the entropy at 298 K 1.2% (62), with nine in ten within about 6 and 4%, but one soft polar mode was 30% too low."}, "notes": ["The force constants are from frozen waves at 8 distinct wavevectors, on a superlattice that is at least 14 Å across.", "The LO–TO splitting is from Born charges and ε∞ found by perturbation theory in our DFT code with r²SCAN.", "The optical frequencies at Γ are without the shift of the longitudinal modes.", "The sums over the modes are given whether or not the crystal survives to each temperature, and leave out anharmonicity and thermal expansion.", "The sums also lack the part of the 4f electrons that are held in the core.", "An instability between the calculated wavevectors could be missed, as could a weak one to a uniform strain.", "The Debye temperature is that of a Debye spectrum with the same mean frequency, and can lie far from the usual one, which rests on the sound waves.", "The dispersion's lines are in the reciprocal axes of the conventional cell, and run from Γ up to the wave that doubles the primitive cell. A point with * is interpolated, which is least sure for the lowest branches, and can make a real mode imaginary. At ζ = 0 the longitudinal modes have their shift for that direction. Only the lowest and the highest modes are listed, and … stands for the rest.", "Wavevectors q are in the reciprocal axes of the conventional cell.", "Our tests of these vibrations against measurement had no crystal with a partly filled 4f shell in the core.", "The values leave out spin–orbit coupling.", "The remaining notes are on the crystal's structure and ground state.", "Ho is calculated as trivalent, with its 4f electrons held in the core, so their moment and levels are left out. Its PAW file is pslibrary's, regenerated with an added f projector that was set by agreement with VASP.", "The gap in r²SCAN is typically 20 to 30% too narrow, by our tests.", "The ground state's values with spin–orbit coupling are our DFT code's without it, plus the changes that VASP finds in r²SCAN, since our DFT code can't add it with our PAW files that hold 4f electrons in the core."], "structure": {"cell": {"a": 11.51, "b": 7.686, "c": 7.224}, "sites": [["Ho", "8d", 0.179, 0.0028, 0.0204], ["Hf", "4c", 0.4949, 0.25, 0.0754], ["S", "4c", 0.2076, 0.25, 0.3092], ["S", "4c", 0.319, 0.25, 0.8311], ["S", "4c", 0.4968, 0.25, 0.448], ["S", "8d", 0.0947, 0.0359, 0.6601]], "relaxed_in": "r²SCAN", "starting_structure": "a calculated one from the Materials Project"}, "values": {"has_imaginary_modes": false, "highest_frequency_cm-1": 371, "optical_frequencies_at_gamma_cm-1": [60, 64, 65, 68, 71, 74, 76, 77, 78, 82, 82, 86, 87, 91, 93, 95, 97, 101, 103, 105, 107, 109, 110, 112, 119, 122, 124, 125, 128, 128, 138, 148, 156, 162, 173, 178, 180, 182, 184, 193, 194, 201, 204, 204, 206, 209, 211, 212, 213, 214, 219, 223, 226, 228, 230, 230, 234, 241, 244, 246, 247, 248, 254, 258, 258, 265, 268, 270, 273, 276, 281, 286, 293, 293, 301, 303, 308, 310, 311, 311, 316, 319, 320, 328, 330, 331, 341, 342, 346, 354, 362, 362, 370], "highest_longitudinal_frequency_at_gamma_cm-1": 371, "frequencies_at_zone_boundary_cm-1": {"q = (1/2, 0, 0)": [37, 37, 38, 38, 63, 63, 68, 68, 74, 74, 80, 80, 84, 84, 85, 85, 91, 91, 93, 93, 100, 100, 102, 102, 108, 108, 114, 114, 127, 127, 128, 128, 133, 133, 154, 154, 167, 167, 182, 182, 187, 187, 192, 192, 201, 201, 209, 209, 212, 212, 215, 215, 222, 222, 223, 223, 230, 230, 239, 239, 241, 241, 251, 251, 256, 256, 256, 256, 266, 266, 278, 278, 280, 280, 289, 289, 298, 298, 309, 309, 310, 310, 320, 320, 320, 320, 329, 329, 337, 337, 343, 343, 358, 358, 367, 367], "q = (0, 1/2, 0)": [54, 54, 57, 57, 66, 66, 71, 71, 78, 78, 81, 81, 87, 87, 95, 95, 96, 96, 100, 100, 104, 104, 105, 105, 111, 111, 111, 111, 117, 117, 125, 125, 132, 132, 134, 134, 172, 172, 174, 174, 181, 181, 188, 188, 206, 206, 209, 209, 215, 215, 216, 216, 225, 225, 230, 230, 230, 230, 240, 240, 242, 242, 243, 243, 250, 250, 261, 261, 274, 274, 275, 275, 281, 281, 284, 284, 290, 290, 298, 298, 317, 317, 319, 319, 327, 327, 335, 335, 340, 340, 348, 348, 360, 360, 360, 360], "q = (1/2, 1/2, 0)": [54, 54, 54, 54, 63, 63, 63, 63, 86, 86, 86, 86, 91, 91, 91, 91, 98, 98, 98, 98, 104, 104, 104, 104, 111, 111, 111, 111, 121, 121, 121, 121, 131, 131, 131, 131, 173, 173, 173, 173, 185, 185, 185, 185, 209, 209, 209, 209, 215, 215, 215, 215, 228, 228, 228, 228, 233, 233, 233, 233, 243, 243, 243, 243, 255, 255, 255, 255, 273, 273, 273, 273, 284, 284, 284, 284, 294, 294, 294, 294, 317, 317, 317, 317, 331, 331, 331, 331, 345, 345, 345, 345, 360, 360, 360, 360], "q = (0, 0, 1/2)": [56, 56, 57, 57, 64, 64, 75, 75, 78, 78, 81, 81, 82, 82, 84, 84, 87, 87, 91, 91, 96, 96, 99, 99, 101, 101, 124, 124, 128, 128, 131, 131, 138, 138, 145, 145, 169, 169, 176, 176, 181, 181, 192, 192, 203, 203, 203, 203, 205, 205, 209, 209, 223, 223, 227, 227, 230, 230, 238, 238, 239, 239, 246, 246, 254, 254, 261, 261, 261, 261, 273, 273, 284, 284, 297, 297, 306, 306, 308, 308, 310, 310, 320, 320, 321, 321, 328, 328, 331, 331, 345, 345, 358, 358, 368, 368], "q = (1/2, 0, 1/2)": [61, 61, 62, 62, 65, 65, 69, 69, 74, 74, 79, 79, 82, 82, 86, 86, 87, 87, 91, 91, 100, 100, 100, 100, 104, 104, 118, 118, 122, 122, 130, 130, 145, 145, 147, 147, 169, 169, 174, 174, 181, 181, 192, 192, 204, 204, 204, 204, 204, 204, 204, 204, 226, 226, 228, 228, 229, 229, 232, 232, 246, 246, 250, 250, 250, 250, 253, 253, 266, 266, 273, 273, 285, 285, 296, 296, 305, 305, 308, 308, 314, 314, 318, 318, 319, 319, 327, 327, 334, 334, 342, 342, 359, 359, 369, 369], "q = (0, 1/2, 1/2)": [64, 64, 67, 67, 76, 76, 77, 77, 79, 79, 81, 81, 83, 83, 85, 85, 91, 91, 94, 94, 98, 98, 100, 100, 116, 116, 122, 122, 128, 128, 128, 128, 131, 131, 132, 132, 169, 169, 175, 175, 190, 190, 190, 190, 198, 198, 202, 202, 217, 217, 217, 217, 221, 221, 224, 224, 226, 226, 229, 229, 239, 239, 243, 243, 251, 251, 259, 259, 269, 269, 274, 274, 280, 280, 288, 288, 299, 299, 306, 306, 309, 309, 316, 316, 329, 329, 330, 330, 346, 346, 347, 347, 358, 358, 361, 361], "q = (1/2, 1/2, 1/2)": [68, 68, 68, 68, 75, 75, 75, 75, 81, 81, 81, 81, 83, 83, 83, 83, 86, 86, 86, 86, 105, 105, 105, 105, 121, 121, 121, 121, 124, 124, 124, 124, 132, 132, 132, 132, 172, 172, 172, 172, 190, 190, 190, 190, 200, 200, 200, 200, 216, 216, 216, 216, 222, 222, 222, 222, 230, 230, 230, 230, 237, 237, 237, 237, 256, 256, 256, 256, 272, 272, 272, 272, 285, 285, 285, 285, 301, 301, 301, 301, 314, 314, 314, 314, 332, 332, 332, 332, 345, 345, 345, 345, 360, 360, 360, 360]}, "dispersion_cm-1": {"(ζ, 0, 0)": {"ζ = 0": [0, 0, 0, 60, 64, 65, 68, 71, 74, 76, 77, 78, 82, 82, 86, 87, 91, "…", 346, 354, 362, 362, 370], "ζ = 1/4*": [20, 20, 32, 52, 57, 67, 68, 71, 75, 77, 80, 81, 82, 83, 83, "…", 346, 355, 360, 364, 369], "ζ = 1/2": [37, 37, 38, 38, 63, 63, 68, 68, 74, 74, 80, 80, 85, 85, 85, 85, 91, 91, 93, 93, 100, 100, 102, 102, 108, 108, 114, 114, 127, 127, "…", 329, 329, 337, 337, 343, 343, 358, 358, 367, 367]}, "(0, ζ, 0)": {"ζ = 0": [0, 0, 0, 60, 64, 65, 68, 71, 74, 77, 77, 78, 82, 82, 86, 87, 91, "…", 346, 354, 362, 362, 370], "ζ = 1/4*": [29, 30, 54, 65, 67, 68, 68, 71, 74, 74, 78, 80, 80, 85, 89, "…", 349, 351, 360, 362, 369], "ζ = 1/2": [54, 54, 57, 57, 66, 66, 71, 71, 78, 78, 81, 81, 87, 87, 95, 95, 96, 96, 99, 99, 104, 104, 105, 105, 111, 111, 111, 111, 117, 117, "…", 335, 335, 340, 340, 348, 348, 360, 360, 361, 361]}, "(0, 0, ζ)": {"ζ = 0": [0, 0, 0, 60, 64, 65, 68, 71, 74, 76, 77, 79, 82, 82, 86, 87, 91, "…", 348, 354, 362, 362, 371], "ζ = 1/4*": [31, 32, 53, 62, 64, 66, 66, 72, 74, 75, 75, 77, 84, 86, 86, 86, "…", 348, 353, 361, 365, 370], "ζ = 1/2": [56, 56, 57, 57, 64, 64, 75, 75, 78, 78, 81, 81, 82, 82, 84, 84, 87, 87, 91, 91, 96, 96, 99, 99, 101, 101, 124, 124, 128, 128, "…", 328, 328, 331, 331, 345, 345, 358, 358, 368, 368]}}, "density_of_states": {"bin_width_cm-1": 20, "percent_of_modes": [0, 1, 2, 8, 12, 6, 7, 1, 4, 5, 8, 9, 6, 6, 5, 7, 6, 5, 2]}, "mean_frequency_cm-1": 200, "mean_frequency_by_element_cm-1": {"Ho": 103, "Hf": 122, "S": 254}, "debye_temperature_of_the_mean_frequency_K": 383, "widest_gap_cm-1": 0, "zero_point_energy_meV_per_atom": 37.2, "vibrational_free_energy_meV_per_atom": {"50 K": 37, "100 K": 33, "200 K": 17, "298 K": -10, "600 K": -134, "1000 K": -357}, "vibrational_entropy_J_per_K_mol_atoms": {"50 K": 3.0, "100 K": 9.6, "200 K": 21.7, "298 K": 30.4, "600 K": 47.0, "1000 K": 59.6}, "isochoric_heat_capacity_J_per_K_mol_atoms": {"50 K": 6.0, "100 K": 13.6, "200 K": 20.6, "298 K": 22.8, "600 K": 24.4, "1000 K": 24.7}, "isochoric_specific_heat_at_298_K_J_per_g_K": 0.273, "mean_on_site_force_constant_N_per_m": {"Ho": 119, "Hf": 204, "S": 131}, "rms_displacement_along_one_axis_at_298_K_Å": {"Ho": 0.079, "Hf": 0.071, "S": 0.079}, "rms_displacement_along_one_axis_at_0_K_Å": {"Ho": 0.034, "Hf": 0.031, "S": 0.048}, "rms_displacement_by_axis_at_298_K_Å": {"Ho": {"a": 0.083, "b": 0.076, "c": 0.079}, "Hf": {"a": 0.074, "b": 0.069, "c": 0.07}, "S": {"a": 0.082, "b": 0.079, "c": 0.077}}}, "ground_state": {"method": "r²SCAN", "program": "our DFT code", "energy_above_hull_meV_per_atom": 15, "magnetic_order_without_4f_moments": "none"}, "notes_on_the_results": {"notes": ["The zone's boundary is listed only where a wave doubles the cell. The softest mode there has 55% of its kinetic energy on Ho, 25% on Hf and 20% on S, and moves the atoms mostly along b.", "The spectrum has no gap wider than 6 cm⁻¹."]}, "run_times": {"this_property": ["Our DFT code, r²SCAN single point, 120 runs: from 29 s (32 atoms, 64 k-points) to 2.2 min (64 atoms, 32 k-points) on 16 vCPUs, summing to 2.6 h.", "Our DFT code, r²SCAN DFPT permittivity and Born charges with their ground state (32 atoms, 24 k-points, 144-point k-mesh for the field's response in a reduced basis): 8.3 min on 16 vCPUs (AMD EPYC).", "phonopy, phonon spectrum and thermal properties from given force constants (32 atoms): 15 s on 4 vCPUs (Intel Xeon).", "phonopy, phonon density of states from given force constants (32 atoms): 3 s on 4 vCPUs (Intel Xeon).", "phonopy, phonon dispersion from given force constants (32 atoms): 2 s on 4 vCPUs (Intel Xeon).", "Together these used 44 vCPU-hours."]}}